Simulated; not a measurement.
{"formula": "Rb4PrHo3Se8", "space_group": "R-3m", "property": "relaxed structure and formation energy", "method": {"name": "r²SCAN+rVV10", "program": "our DFT code"}, "notes": ["A learned potential took the relaxation's first steps, and DFT finished it. No distortion of lower symmetry was looked for, except any that an order of spins or orbitals brings, so the crystal may be unstable against one.", "The hull is built from a list of measured and predicted phases of these elements, in the same method. Most of those were relaxed by a learned potential and then loosely by DFT, which in a few left the potential's cell as it was.", "A label such as Rb1 counts that element's sites, in the structure's order.", "The formation energy is relative to bcc Rb, double hcp Pr, hcp Ho (taken without spin, though weak 5d moments would lower that metal by about 20 meV per atom in r²SCAN with 4f frozen) and trigonal Se.", "Our list of phases has no other structure of this formula, so none was compared.", "Pr and Ho are calculated as trivalent, with their 4f electrons held in the core, so those moments and levels are left out. Their PAW files are pslibrary's, regenerated with an added f projector that was set by agreement with VASP.", "Holding 4f in the core leaves false steps in formation energy from one lanthanide to the next. The energy above the hull mostly cancels these steps. A frozen 4f shell overstates the lanthanides' contraction. In our r²SCAN tests against measured cells, insulators' volumes were typically 2% too large with Pr or Nd and 1 to 2% too small with Dy to Tm, against 0.5% too large with Y, La or Lu.", "The gap in r²SCAN+rVV10 is usually too narrow, but the 4f levels that are left out, above all Pr's and Tb's, can really lie inside a wide gap, and make the real one narrower still."], "caution": "Some of these results are doubtful; see the notes after them.", "values": {"formation_energy_eV_per_atom": -2.026, "energy_above_hull_meV_per_atom": 6, "band_gap_eV": 2.2, "density_g_per_cm3": 5.48, "volume_Å3_per_atom": 30.47, "magnetic_order_without_4f_moments": "none", "dimensions_of_bonding": 3, "is_polar": false, "nearest_neighbours_Å": {"Ho–Se": 2.87, "Pr–Se": 2.97, "Rb–Se": 3.35}, "neighbours": {"Rb1": "6 Se at 3.35 Å [RbSe₆ octahedron, angles 75 to 105°]", "Rb2": "6 Se at 3.43 Å [RbSe₆ octahedron, angles 76 to 104°]", "Pr": "6 Se at 2.97 Å [PrSe₆ octahedron, angles 86 to 94°]", "Ho": "6 Se (4 at 2.87 and 2 at 2.88 Å) [HoSe₆ octahedron, angles 86 to 94°]", "Se1": "3 Ho at 2.88 Å and 3 Rb at 3.43 Å", "Se2": "2 Ho at 2.87 Å, 1 Pr at 2.97 Å and 3 Rb (1 at 3.35 and 2 at 3.43 Å)"}, "lowest_mixture_of_other_formulas": [{"formula": "RbHoSe2", "space_group": "R-3m", "share_of_atoms": 0.75, "formation_energy_eV_per_atom": -2.038, "structure_is_from": "the Materials Project"}, {"formula": "RbPrSe2", "space_group": "R-3m", "share_of_atoms": 0.25, "formation_energy_eV_per_atom": -2.016, "structure_is_from": "the Materials Project"}], "energy_above_that_mixture_meV_per_atom": 6}, "structure": {"cell": {"a": 8.441, "c": 23.702}, "sites": [["Rb", "3a", 0, 0, 0], ["Rb", "9e", 0.5, 0, 0], ["Pr", "3b", 0, 0, 0.5], ["Ho", "9d", 0.5, 0, 0.5], ["Se", "6c", 0, 0, 0.2317], ["Se", "18h", 0.1615, 0.8385, 0.1002]], "relaxed_in": "r²SCAN+rVV10", "before_relaxation": {"source": "a calculated one from the Alexandria database", "space_group": "R-3m", "cell": {"a": 8.545, "c": 24.014}, "sites": [["Rb", "3a", 0, 0, 0], ["Rb", "9e", 0.5, 0, 0], ["Pr", "3b", 0, 0, 0.5], ["Ho", "9d", 0.5, 0, 0.5], ["Se", "6c", 0, 0, 0.2312], ["Se", "18h", 0.1618, 0.8382, 0.1009]]}}, "notes_on_the_results": {"notes": ["Through its 6 Se, Pr shares edges with 6 Ho. Through its 6 Se, Ho shares edges with 2 Pr and 4 Ho. That count leaves out Rb.", "No moments survive from a start with parallel spins.", "Whether the band gap is direct is left open, since the calculated cell is nearly 4 copies of a smaller one, whose bands it folds together."], "on_the_method": {"known_error": "On compounds with a large volume per atom in our tests, it missed measured formation enthalpies by 0.06 eV per atom and volumes by 1.7% on average. Its competing phases and elements may have used any of our builds. Put on one zero, their energies agreed within 0.13 meV per atom in nine of ten, but about one magnetic run in fifty ended in another state."}}, "run_times": {"relaxation_and_ground_state": ["The learned potential PET-OMat, first guess at the structure, which DFT may not use (16 atoms): 12 s on 4 vCPUs (AMD EPYC).", "Our DFT code, r²SCAN+rVV10 single point (16 atoms, 25 k-points, spin-polarised): 21 s on 4 vCPUs (Intel Xeon).", "Our DFT code, r²SCAN+rVV10 single point (16 atoms, 108 k-points): 11 s on 16 vCPUs (Intel Xeon).", "Our DFT code, r²SCAN+rVV10 relaxation (16 atoms, 25 k-points, 5 steps): 11 s on 16 vCPUs (Intel Xeon).", "Our DFT code, r²SCAN+rVV10 single point with band energies (16 atoms, 25 k-points, bands at 35 k-points): 20 s on 16 vCPUs (Intel Xeon).", "Our DFT code, r²SCAN+rVV10 single point with band energies (16 atoms, 25 k-points, bands at 3 k-points): 17 s on 4 vCPUs (Intel Xeon).", "Together these used 15 vCPU-minutes."]}}